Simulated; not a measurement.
{"material": "amorphous Si₈₄Al₁₆ oxide", "family": "silicate glasses and oxynitrides", "design": {"base": "Si", "second": "Al", "second_percent": 16, "third": null, "third_percent": 0, "fourth": null, "fourth_percent": 0, "nitrogen": 0}, "nominal_atomic_percent": {"Al": 5.48, "O": 65.75, "Si": 28.77}, "method": "One cell of this glass, which learned potentials quenched from the melt and DFT then relaxed. One cell's values scatter about the glass's. Springs kept the hot anions from pairing. So fast a quench leaves more disorder than a real glass has, and the composition may really crystallise or unmix. VASP then calculated the cells in r²SCAN+rVV10 at one k-point, without spin. A cell counts as relaxed if no force is over 0.15 eV/Å. A learned potential proposes how the ions follow a strain or a field, and directions in which it slides are pinned. That can leave one cell's modulus a fifth too high. The moduli are Voigt's averages, an upper bound. Neighbours are counted within 1.32 times the cation's usual distance to its three nearest anions, and their means are over the cations. The mean bond length averages each kind of bond's median. The formation energy is from the elements' crystals and molecules, whose runs had their own cutoff and k-meshes, with no correction. The electrons' responses are plain r²SCAN's. The spectrum is of independent electrons on a finer mesh, with the empty bands raised by HSE06's shift. Tauc's line is fitted where α is 30,000 to 200,000 per cm, and no gap is given where it ends well below the cells' lowest transitions. The index is at 633 nm, from ε∞ in a finite field, with that spectrum's dispersion.", "check_against_measurements": {"summary": "Against measurements on dense films and bulk glasses of oxides and oxynitrides, this method's mean error, and its root-mean-square error in a change, were: density 1% low and 5% (45 cases); Young's modulus 18% low and 21% (29 cases); index 1% high and 3% (34 cases); dielectric constant κ 3% low and 37% (76 cases); Tauc gap 13% low and 23% (31 cases, and 1 with no value). Over amorphous materials of all sorts, they were 1% high and 2% for 50 bond lengths, and 1% high and 13% for 53 coordination numbers. No formation energy or thermal conductivity was compared.", "properties": {"density": {"bar": "met", "least_change_taken_as_resolved": "12%"}, "Young's modulus": {"bar": "missed, with an error in a change of 21% (23% among films), against a bar of 11% and 64% for predicting no change", "least_change_taken_as_resolved": "26%"}, "refractive index": {"bar": "missed, with an error in a change of 4.1% among films, against a bar of 3.5% and 19% for predicting no change", "least_change_taken_as_resolved": "7%"}, "dielectric constant κ": {"bar": "missed, with an error in a change of 37% (45% among films), against a bar of 15% and 90% for predicting no change", "least_change_taken_as_resolved": "45%"}, "Tauc gap": {"bar": "missed, with an error in a change of 23%, against a bar of 9% and 39% for predicting no change", "least_change_taken_as_resolved": "26%"}, "mean bond length": {"bar": "missed, with an error in a change of 2.7% among films, against a bar of 2% and 22% for predicting no change", "least_change_taken_as_resolved": "4%"}, "mean coordination number": {"bar": "missed, with an error in a change of 13% (15% among films), against a bar of 10% and 69% for predicting no change", "least_change_taken_as_resolved": "17%"}}}, "atoms_in_the_cell": {"Al": 6, "O": 67, "Si": 29}, "density_g_per_cm3": 2.396, "youngs_modulus_gpa": 74.025, "mean_coordination": 3.971, "mean_bond_length_angstrom": 1.638, "formation_energy_ev_per_atom": -2.958, "bulk_modulus_gpa": 48.348, "shear_modulus_gpa": 29.733, "failures": [], "structure_from_the_learned_potential": {"cubic_cell_side_angstrom": 11.242, "positions_angstrom": {"Al": [[2.628, 3.639, 9.543], [3.194, 7.265, 6.861], [1.514, 9.593, 8.754], [4.597, 6.257, 1.755], [6.932, 2.794, 2.04], [7.024, 9.891, 4.818]], "O": [[2.763, 10.782, 4.606], [1.768, 5.882, 6.604], [4.586, 0.134, 2.688], [3.138, 3.12, 2.823], [7.872, 7.292, 1.955], [6.875, 10.163, 8.964], [8.445, 0.352, 10.493], [2.626, 3.642, 5.358], [4.202, 6.468, 7.949], [6.867, 0.416, 1.402], [3.736, 7.834, 5.352], [2.469, 5.905, 4.129], [4.814, 10.964, 0.074], [5.594, 7.063, 0.64], [2.324, 9.899, 2.238], [4.209, 1.622, 4.792], [1.578, 8.421, 4.146], [6.036, 9.304, 1.959], [0.163, 1.463, 10.19], [7.67, 8.323, 4.803], [8.705, 2.246, 5.816], [2.286, 0.414, 0.135], [8.513, 3.446, 8.096], [1.834, 5.228, 9.161], [7.479, 8.814, 11.098], [1.911, 7.89, 7.942], [5.737, 2.634, 0.774], [7.219, 2.0, 3.573], [0.004, 9.866, 0.906], [6.205, 1.496, 9.6], [8.813, 8.308, 8.808], [6.459, 5.138, 7.984], [7.29, 5.626, 4.874], [0.789, 11.061, 8.152], [3.069, 10.274, 9.223], [5.406, 10.428, 4.975], [9.286, 11.047, 1.82], [6.237, 7.343, 6.615], [10.024, 7.545, 0.476], [8.807, 6.746, 6.683], [8.667, 5.752, 9.221], [10.635, 1.98, 7.676], [5.233, 6.264, 3.35], [6.873, 4.444, 2.515], [1.154, 4.726, 2.072], [9.836, 1.579, 3.634], [2.046, 3.059, 0.217], [8.197, 11.1, 4.771], [0.219, 10.637, 3.504], [4.319, 3.386, 9.825], [10.059, 3.839, 2.455], [1.27, 7.645, 0.987], [6.963, 3.917, 10.198], [3.407, 7.599, 2.452], [0.488, 8.733, 9.882], [10.28, 6.288, 2.829], [8.224, 0.852, 7.948], [0.257, 4.714, 4.585], [10.892, 6.582, 8.211], [3.563, 5.068, 1.072], [8.692, 2.156, 1.239], [0.199, 1.707, 1.514], [9.835, 8.75, 2.845], [5.136, 3.994, 4.506], [6.283, 7.569, 9.17], [3.278, 9.005, 0.106], [1.873, 2.386, 8.593]], "Si": [[5.719, 2.861, 10.424], [0.607, 1.367, 8.577], [0.098, 8.432, 0.133], [8.334, 0.576, 0.813], [3.352, 10.546, 10.759], [7.654, 4.531, 8.891], [6.731, 8.071, 1.093], [5.782, 6.601, 7.977], [7.526, 6.999, 5.695], [7.368, 0.441, 9.242], [10.079, 2.269, 2.221], [9.055, 2.12, 7.374], [9.472, 7.411, 2.017], [1.213, 6.324, 8.183], [3.808, 3.107, 4.338], [1.166, 1.58, 0.195], [4.284, 0.098, 4.29], [11.09, 4.927, 3.003], [2.516, 3.998, 1.593], [1.725, 4.959, 5.212], [8.418, 1.418, 4.458], [7.375, 8.709, 9.484], [2.895, 7.444, 4.058], [2.526, 8.544, 1.411], [10.482, 10.108, 2.315], [1.686, 9.998, 3.717], [5.517, 10.795, 1.519], [6.188, 5.062, 3.822], [9.295, 6.862, 8.224]]}}, "structure_relaxed_by_dft": {"cubic_cell_side_angstrom": 11.239, "positions_angstrom": {"Al": [[2.624, 3.648, 9.56], [3.196, 7.272, 6.852], [1.519, 9.592, 8.748], [4.591, 6.261, 1.756], [6.947, 2.804, 2.034], [7.023, 9.879, 4.811]], "O": [[2.764, 10.77, 4.605], [1.776, 5.892, 6.606], [4.576, 0.131, 2.696], [3.124, 3.097, 2.824], [7.859, 7.287, 1.956], [6.868, 10.161, 8.954], [8.427, 0.355, 10.493], [2.626, 3.645, 5.36], [4.196, 6.468, 7.945], [6.868, 0.392, 1.421], [3.738, 7.843, 5.344], [2.48, 5.901, 4.13], [4.815, 10.961, 0.078], [5.587, 7.052, 0.629], [2.326, 9.893, 2.233], [4.205, 1.621, 4.802], [1.574, 8.411, 4.132], [6.011, 9.287, 1.964], [0.153, 1.459, 10.189], [7.673, 8.315, 4.798], [8.703, 2.243, 5.812], [2.287, 0.413, 0.131], [8.517, 3.455, 8.088], [1.836, 5.232, 9.172], [7.469, 8.819, 11.101], [1.913, 7.897, 7.935], [5.752, 2.613, 0.777], [7.226, 2.009, 3.563], [0.009, 9.864, 0.906], [6.194, 1.497, 9.586], [8.815, 8.311, 8.816], [6.457, 5.136, 7.986], [7.291, 5.618, 4.876], [0.795, 11.062, 8.152], [3.076, 10.269, 9.212], [5.412, 10.422, 4.981], [9.297, 11.055, 1.809], [6.239, 7.339, 6.614], [10.01, 7.553, 0.465], [8.807, 6.738, 6.689], [8.665, 5.753, 9.228], [10.638, 1.989, 7.672], [5.238, 6.276, 3.348], [6.88, 4.454, 2.505], [1.148, 4.716, 2.075], [9.837, 1.567, 3.631], [2.043, 3.059, 0.217], [8.191, 11.089, 4.752], [0.221, 10.638, 3.501], [4.312, 3.388, 9.84], [10.049, 3.831, 2.473], [1.266, 7.64, 0.98], [6.967, 3.908, 10.199], [3.406, 7.591, 2.443], [0.495, 8.736, 9.874], [10.279, 6.292, 2.815], [8.232, 0.858, 7.952], [0.255, 4.73, 4.588], [10.893, 6.58, 8.215], [3.563, 5.06, 1.087], [8.68, 2.159, 1.242], [0.199, 1.706, 1.513], [9.82, 8.753, 2.837], [5.129, 3.998, 4.486], [6.286, 7.566, 9.166], [3.282, 9.0, 0.099], [1.875, 2.394, 8.612]], "Si": [[5.717, 2.857, 10.424], [0.609, 1.372, 8.577], [0.094, 8.431, 0.127], [8.322, 0.575, 0.818], [3.356, 10.542, 10.751], [7.655, 4.53, 8.891], [6.718, 8.064, 1.094], [5.778, 6.598, 7.976], [7.53, 6.993, 5.693], [7.363, 0.445, 9.234], [10.076, 2.263, 2.221], [9.058, 2.125, 7.37], [9.46, 7.412, 2.009], [1.218, 6.33, 8.189], [3.803, 3.102, 4.338], [1.164, 1.578, 0.192], [4.283, 0.095, 4.302], [11.081, 4.928, 3.004], [2.512, 3.989, 1.598], [1.727, 4.964, 5.213], [8.419, 1.414, 4.455], [7.372, 8.712, 9.486], [2.9, 7.443, 4.048], [2.525, 8.538, 1.403], [10.481, 10.109, 2.315], [1.685, 9.993, 3.712], [5.507, 10.786, 1.529], [6.19, 5.066, 3.814], [9.297, 6.863, 8.229]]}}, "run_times": ["melt and quench on the learned potential PET-MAD-S 1.6 (with VASP's single points, to correct its pressure), 3 runs (97 to 102 atoms): 5,120 to 5,776 s each on 4 vCPUs (AMD EPYC).", "r²SCAN+rVV10 relaxation in VASP, 6 runs (97 to 102 atoms): 259 to 537 s each on 16 vCPUs (AMD EPYC).", "r²SCAN response to a field in VASP, 4 runs (97 to 102 atoms): 745 to 1,587 s each on 16 vCPUs (AMD EPYC, Intel Xeon).", "r²SCAN+rVV10 force constants in VASP, 4 runs (97 to 102 atoms): 397 to 521 s each on 16 vCPUs (AMD EPYC).", "r²SCAN+rVV10 elastic constants in VASP, 6 runs (97 to 102 atoms): 585 to 1,030 s each on 16 vCPUs (AMD EPYC, Intel Xeon).", "HSE06 levels in VASP, 4 runs (97 to 102 atoms): 81 to 176 s each on 16 vCPUs (AMD EPYC, Intel Xeon).", "r²SCAN optical spectrum in VASP, 4 runs (97 to 102 atoms): 371 to 447 s each on 16 vCPUs (AMD EPYC, Intel Xeon).", "melt and quench on the learned potential PET-MAD-S 1.6, 3 runs (102 atoms): 3,906 to 7,763 s each on 4 vCPUs (AMD EPYC, Intel Xeon).", "r²SCAN response to a field in VASP (again, by damped steps, as the Born charges had missed their sum rule), 3 runs (97 to 102 atoms): 1,373 to 1,522 s each on 16 vCPUs (AMD EPYC)."]}